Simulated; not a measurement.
{"formula": "KLiSrCl4", "space_group": "P2_1/m", "property": "refractive index and optical absorption", "method": {"name": "r²SCAN+rVV10 by independent particles, moved to HSE06's gap, without excitons, local fields, phonons or spin–orbit coupling", "program": "dft", "known_error": "In our tests on 54 crystals with direct gaps over 1.2 eV, it missed the refractive index measured below the gap by 3% on average, while Abbe numbers were about a quarter too high, and absorption near the edge was often only half the measured."}, "notes": ["The onsets rest on HSE06's gap, which is too narrow in such halides, and leave out excitons, which lower a real edge and so take back part of that error. In our tests on five, that gap lay from 1.5 eV under the measured edge of absorption to 0.3 above it.", "The remaining notes are on the crystal's structure and ground state.", "The gap of a halide in r²SCAN+rVV10 is typically 25 to 35% too narrow, by our tests."], "structure": {"cell": {"a": 6.746, "b": 6.72, "c": 8.462, "beta": 108.54}, "sites": [["K", "2e", 0.2402, 0.25, 0.4373], ["Li", "2e", 0.7271, 0.25, 0.8051], ["Sr", "2e", 0.2717, 0.25, 0.9436], ["Cl", "2e", 0.9277, 0.25, 0.6353], ["Cl", "2e", 0.9291, 0.25, 0.0819], ["Cl", "4f", 0.5087, 0.4959, 0.2309]], "relaxed_in": "r²SCAN+rVV10", "starting_structure": "a calculated one from the Alexandria database"}, "values": {"refractive_index_at_long_wavelengths": 1.64, "electronic_permittivity": 2.69, "refractive_index_at_589_nm": 1.66, "refractive_index_at_589_nm_by_polarisation": {"along b": 1.65, "nearly perpendicular to the bc plane": 1.66, "at 9° from c": 1.67}, "birefringence_at_long_wavelengths": 0.018, "birefringence_at_589_nm": 0.018, "abbe_number": 49, "onset_of_direct_absorption_at_1_per_μm_eV": 6.71, "onset_above_band_gap_eV": 0.26, "onset_of_direct_absorption_at_10_per_μm_eV": 7.45, "direct_absorption_at_589_nm_per_μm": 0, "efficiency_of_an_ideal_solar_cell_0.5_μm_thick_by_direct_absorption_percent": 0.0}, "ground_state": {"method": "r²SCAN+rVV10", "program": "dft", "energy_above_hull_meV_per_atom": 46, "magnetic_order": "none"}, "notes_on_the_results": {"notes": ["Every transition is moved up by 0.71 eV, which makes the least direct gap 6.45 eV, as in HSE06. That is also its band gap.", "The transition across r²SCAN+rVV10's least direct gap, at Γ, is allowed: its Kane energy 2|p|²/m is 1.36 eV, as a mean over polarisations.", "Some polarisation reaches 1 per μm at 6.49 eV, and at 6.96 eV all of them do, a spread of 0.48 eV. The first polarisation lies along b and the last at 25° from c, 90° apart.", "Up to 13 eV, the mean ε₂, smoothed by 0.1 eV, has peaks of 3.8 at 8.8 eV, 4.6 at 9.6 eV and 3.2 at 11.3 eV."]}, "run_times": {"this_property": ["HSE06 single point with band energies (14 atoms, 20 k-points, bands at 6 k-points): 9 s on 16 vCPUs (AMD EPYC).", "r²SCAN+rVV10 single point with independent-particle optics (14 atoms, 60 k-points, 30-point k-mesh for the optics, 132 bands, k·p interpolation between the k-points): 1.9 min on 4 vCPUs (Intel Xeon).", "r²SCAN+rVV10 single point with independent-particle optics (14 atoms, 60 k-points, 1 k-point for the optics, 52 empty bands): 55 s on 4 vCPUs (Intel Xeon).", "Together these used 14 vCPU-minutes."]}}